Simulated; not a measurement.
{"material": "amorphous Zr₀.₉Sc₀.₁O₁.₁₉N₀.₅₁ on GaN", "family": "amorphous insulators on GaN and silicon carbide", "design": {"channel": "GaN", "host": "Zr", "guest": "Sc", "share": 0.1, "nitrogen": 0.3}, "what": "one cell of amorphous Zr₀.₉Sc₀.₁O₁.₁₉N₀.₅₁", "formula": "Sc4Zr35N20O46", "method": "Quenched from the melt with the learned potential PET-MAD, which also gave the vibrations, and relaxed with its cell in r²SCAN (our DFT code). The gap with vibrations is from one snapshot, so its difference from the gap at rest is noisy. A gap is at Γ. It passes over one filled level for every 20 anions, and up to as many empty ones that are spread over fewer than ten atoms. The optical permittivity is from r²SCAN in VASP.", "check_against_measurements": {"summary": "Barriers for holes were compared with 18 photoemission values from three groups, mostly of simple oxides on GaN. A change of insulator within one group's values was 0.63 eV off, against 1.03 eV for predicting no change, but among the metal oxides alone it was hardly better than predicting no change. Barriers for electrons failed the same check (1.6 eV off, no better than no change), and oxynitrides, the interface's own dipole and the other properties are unchecked.", "properties": {"barrier for holes": {"bar": "missed, with an error in a change of 0.63 eV, where 0.5 was allowed and predicting no change gives 1.03", "least_change_taken_as_resolved": "0.65 eV"}}, "failed": {"barrier for electrons": "an error in a change of 1.63 eV, against a bar of 0.50 and 1.60 for predicting no change"}}, "known_limit": "Against 12 measured cases on GaN and SiC, ten of this method's conduction edges were within about 0.8 eV, as often high as low. MgO's was about 3 eV too low, and that of an oxide of Al and Ti 1.5 eV too high. So a change in the barrier for electrons between insulators was no better than predicting none.", "caveats": ["By our own rule, a cell is partly crystallised if its cations' strongest Bragg peak is over half a perfect crystal's. Glassy ones have 0.15 to 0.4 of it, and some lie between.", "The hybrid's gaps of these glasses can miss those of real films by about 2 eV either way. Silica's is 9.9 eV against a measured 8.9 (Afanas'ev and Stesmans, 2000), and MgO's barriers on GaN are 2.3 eV for holes and 0.1 for electrons, against a measured 1.2 and 2.8 (Supardan and colleagues, 2019)."], "quench_ps": 14.1, "partly_crystallised": false, "density_g_cm3": 5.119, "optical_permittivity_zz": 5.373, "gap_ev": {"r2scan": 2.821, "hse06": 3.6, "dielectric_dependent_pbe0": 3.855, "dielectric_dependent_pbe0_with_vibrations": 3.717}, "cations": {"Sc": {"anions_around": 6.25, "median_bond_angstrom": 2.165}, "Zr": {"anions_around": 5.914, "median_bond_angstrom": 2.134}}, "largest_force_left_ev_angstrom": 0.045, "structure_from_learned_potential": {"lattice_angstrom": [[11.222, 0.0, 0.0], [0.0, 11.222, 0.0], [0.0, 0.0, 11.222]], "sites_fractional": [["O", 0.1304, 0.7255, 0.8023], ["Sc", 0.035, 0.1785, 0.3636], ["Zr", 0.342, 0.8315, 0.9804], ["Zr", 0.462, 0.716, 0.2204], ["Zr", 0.5359, 0.6427, 0.8777], ["Zr", 0.6759, 0.2122, 0.2558], ["N", 0.0605, 0.3043, 0.6972], ["O", 0.6002, 0.371, 0.7044], ["O", 0.486, 0.0269, 0.2585], ["N", 0.3054, 0.7419, 0.6142], ["O", 0.2284, 0.6942, 0.0582], ["O", 0.7845, 0.2632, 0.5454], ["Zr", 0.9868, 0.9277, 0.932], ["Zr", 0.4369, 0.0634, 0.8287], ["N", 0.9382, 0.0774, 0.0289], ["Zr", 0.2569, 0.5859, 0.7311], ["Sc", 0.8661, 0.9989, 0.1928], ["Zr", 0.813, 0.0728, 0.4747], ["Sc", 0.1327, 0.8132, 0.1656], ["Zr", 0.3671, 0.1769, 0.5553], ["O", 0.1294, 0.547, 0.3994], ["O", 0.5407, 0.546, 0.2096], ["O", 0.9354, 0.5675, 0.8674], ["N", 0.7921, 0.5965, 0.1197], ["N", 0.3409, 0.001, 0.5181], ["Zr", 0.5156, 0.3453, 0.8713], ["Zr", 0.1038, 0.5995, 0.9763], ["O", 0.9965, 0.3643, 0.4105], ["O", 0.356, 0.6006, 0.3251], ["Zr", 0.2484, 0.6842, 0.4392], ["N", 0.3811, 0.226, 0.9362], ["O", 0.2739, 0.1015, 0.1917], ["Zr", 0.43, 0.1378, 0.114], ["O", 0.3115, 0.9295, 0.815], ["O", 0.2949, 0.502, 0.5682], ["Zr", 0.4785, 0.4512, 0.5921], ["O", 0.5608, 0.6242, 0.6912], ["Zr", 0.9228, 0.4219, 0.7498], ["Zr", 0.1787, 0.8582, 0.6953], ["O", 0.8581, 0.16, 0.314], ["O", 0.897, 0.8149, 0.8201], ["O", 0.1861, 0.228, 0.4995], ["N", 0.0538, 0.7941, 0.5723], ["Zr", 0.689, 0.2142, 0.691], ["Zr", 0.1121, 0.4308, 0.2556], ["N", 0.0782, 0.5391, 0.6644], ["N", 0.4973, 0.7505, 0.0317], ["O", 0.7523, 0.2941, 0.084], ["O", 0.5387, 0.9162, 0.7388], ["Zr", 0.7188, 0.8891, 0.7435], ["O", 0.6443, 0.1027, 0.4033], ["O", 0.0453, 0.0177, 0.2547], ["N", 0.5861, 0.4856, 0.9561], ["O", 0.0521, 0.5126, 0.117], ["O", 0.6149, 0.1904, 0.8726], ["Zr", 0.6076, 0.9202, 0.3613], ["O", 0.1887, 0.4782, 0.8759], ["Zr", 0.8037, 0.7269, 0.2544], ["Zr", 0.3242, 0.9565, 0.3279], ["O", 0.6809, 0.7584, 0.8882], ["O", 0.8003, 0.7631, 0.6356], ["O", 0.8244, 0.269, 0.8124], ["Zr", 0.2327, 0.3002, 0.8474], ["N", 0.519, 0.2861, 0.1889], ["N", 0.8321, 0.5176, 0.6246], ["N", 0.437, 0.8211, 0.3881], ["O", 0.1484, 0.944, 0.026], ["O", 0.7526, 0.0426, 0.6486], ["O", 0.1244, 0.2339, 0.9611], ["O", 0.2793, 0.3894, 0.2444], ["Zr", 0.0931, 0.1384, 0.6459], ["Zr", 0.445, 0.8567, 0.5799], ["Zr", 0.6926, 0.6423, 0.5546], ["Zr", 0.8353, 0.6994, 0.9777], ["O", 0.5067, 0.1527, 0.6722], ["N", 0.8184, 0.8501, 0.0829], ["O", 0.2711, 0.1656, 0.7183], ["O", 0.3277, 0.8515, 0.1685], ["N", 0.6284, 0.8051, 0.225], ["N", 0.9984, 0.0585, 0.5049], ["O", 0.0678, 0.9985, 0.7701], ["O", 0.0126, 0.7548, 0.015], ["N", 0.1835, 0.8325, 0.3529], ["Zr", 0.1114, 0.1223, 0.098], ["Zr", 0.6319, 0.8881, 0.0441], ["Sc", 0.8225, 0.42, 0.4475], ["Zr", 0.9586, 0.6857, 0.6885], ["N", 0.4714, 0.9937, 0.9947], ["O", 0.7897, 0.6128, 0.3992], ["O", 0.5668, 0.5357, 0.4672], ["O", 0.7222, 0.3804, 0.3046], ["N", 0.8148, 0.9147, 0.3711], ["O", 0.3609, 0.6799, 0.8539], ["Zr", 0.4421, 0.4183, 0.306], ["Zr", 0.1262, 0.4188, 0.5424], ["N", 0.4411, 0.3212, 0.4693], ["O", 0.7411, 0.9915, 0.8931], ["Zr", 0.0123, 0.8815, 0.4151], ["O", 0.0723, 0.26, 0.2092], ["Zr", 0.7815, 0.1616, 0.9682], ["Zr", 0.6747, 0.4607, 0.124], ["O", 0.38, 0.4243, 0.7671], ["O", 0.9796, 0.7706, 0.2643], ["O", 0.6988, 0.0681, 0.1289], ["O", 0.6201, 0.8295, 0.5282]]}, "structure_after_r2scan": {"lattice_angstrom": [[11.578, 0.067, -0.189], [0.067, 11.113, 0.227], [-0.189, 0.227, 11.073]], "sites_fractional": [["O", 0.1347, 0.7308, 0.8013], ["Sc", 0.0209, 0.186, 0.3635], ["Zr", 0.3447, 0.8273, 0.9868], ["Zr", 0.4744, 0.7092, 0.227], ["Zr", 0.536, 0.6529, 0.8763], ["Zr", 0.678, 0.2095, 0.2468], ["N", 0.0564, 0.3075, 0.6952], ["O", 0.59, 0.3802, 0.6978], ["O", 0.4811, 0.0209, 0.2663], ["N", 0.3037, 0.7348, 0.6146], ["O", 0.2271, 0.6923, 0.0579], ["O", 0.7741, 0.2585, 0.5334], ["Zr", 0.004, 0.9349, 0.9222], ["Zr", 0.4376, 0.0609, 0.8273], ["N", 0.9394, 0.0733, 0.0211], ["Zr", 0.2568, 0.5852, 0.7332], ["Sc", 0.8663, 0.9972, 0.1923], ["Zr", 0.8128, 0.0685, 0.4808], ["Sc", 0.1354, 0.802, 0.1679], ["Zr", 0.3587, 0.1708, 0.5521], ["O", 0.1385, 0.5468, 0.3847], ["O", 0.5403, 0.5368, 0.2037], ["O", 0.9384, 0.5769, 0.8659], ["N", 0.7955, 0.5965, 0.1262], ["N", 0.3371, 0.9885, 0.5289], ["Zr", 0.5166, 0.3491, 0.8698], ["Zr", 0.1054, 0.6053, 0.9677], ["O", 0.9899, 0.3736, 0.4048], ["O", 0.3657, 0.5901, 0.3258], ["Zr", 0.2621, 0.6739, 0.4355], ["N", 0.3871, 0.2272, 0.9336], ["O", 0.2712, 0.0931, 0.1973], ["Zr", 0.421, 0.134, 0.1143], ["O", 0.3127, 0.9293, 0.8215], ["O", 0.282, 0.5009, 0.5676], ["Zr", 0.4624, 0.4459, 0.5785], ["O", 0.5566, 0.6679, 0.6866], ["Zr", 0.9266, 0.4213, 0.7575], ["Zr", 0.1938, 0.8645, 0.6834], ["O", 0.8537, 0.1608, 0.3116], ["O", 0.8943, 0.8337, 0.8217], ["O", 0.1792, 0.2334, 0.4962], ["N", 0.0519, 0.8148, 0.5808], ["Zr", 0.6847, 0.2237, 0.6836], ["Zr", 0.1173, 0.4308, 0.2455], ["N", 0.0704, 0.548, 0.6581], ["N", 0.502, 0.7501, 0.0334], ["O", 0.7467, 0.2939, 0.0761], ["O", 0.535, 0.9159, 0.751], ["Zr", 0.7131, 0.888, 0.7401], ["O", 0.6499, 0.0989, 0.397], ["O", 0.0392, 0.0236, 0.2622], ["N", 0.5877, 0.4907, 0.9501], ["O", 0.048, 0.5178, 0.1091], ["O", 0.6155, 0.1967, 0.8656], ["Zr", 0.6086, 0.9199, 0.3669], ["O", 0.1877, 0.4753, 0.8783], ["Zr", 0.8062, 0.7289, 0.261], ["Zr", 0.3289, 0.946, 0.334], ["O", 0.685, 0.7588, 0.8945], ["O", 0.7985, 0.749, 0.6466], ["O", 0.8219, 0.2689, 0.8082], ["Zr", 0.239, 0.2981, 0.8494], ["N", 0.5166, 0.2756, 0.1824], ["N", 0.8197, 0.4901, 0.6284], ["N", 0.446, 0.8082, 0.4025], ["O", 0.1518, 0.9429, 0.0373], ["O", 0.7551, 0.0499, 0.6587], ["O", 0.1358, 0.2224, 0.9593], ["O", 0.2781, 0.3921, 0.2119], ["Zr", 0.0938, 0.1438, 0.6437], ["Zr", 0.4575, 0.8374, 0.592], ["Zr", 0.7005, 0.6203, 0.5708], ["Zr", 0.8408, 0.7065, 0.9839], ["O", 0.5019, 0.1575, 0.6664], ["N", 0.8136, 0.8451, 0.0942], ["O", 0.2729, 0.1685, 0.7166], ["O", 0.3365, 0.8367, 0.1769], ["N", 0.6306, 0.8015, 0.2343], ["N", 0.9928, 0.065, 0.5085], ["O", 0.0835, 0.0007, 0.769], ["O", 0.0145, 0.7602, 0.0158], ["N", 0.1873, 0.8275, 0.3546], ["Zr", 0.1091, 0.1185, 0.1053], ["Zr", 0.6339, 0.8884, 0.043], ["Sc", 0.8194, 0.4165, 0.4396], ["Zr", 0.9674, 0.7015, 0.693], ["N", 0.4701, 0.9944, 0.0014], ["O", 0.7848, 0.6079, 0.4095], ["O", 0.5667, 0.5369, 0.4799], ["O", 0.7171, 0.3791, 0.297], ["N", 0.821, 0.912, 0.3723], ["O", 0.3611, 0.6767, 0.8578], ["Zr", 0.4349, 0.4071, 0.2841], ["Zr", 0.1154, 0.4259, 0.5394], ["N", 0.4277, 0.3198, 0.4577], ["O", 0.7202, 0.9913, 0.8983], ["Zr", 0.0161, 0.8863, 0.4103], ["O", 0.0726, 0.2614, 0.2073], ["Zr", 0.7758, 0.1573, 0.9627], ["Zr", 0.6795, 0.4649, 0.1203], ["O", 0.3785, 0.43, 0.7647], ["O", 0.9816, 0.771, 0.2686], ["O", 0.704, 0.0643, 0.1287], ["O", 0.63, 0.8672, 0.5471]]}, "run_times": ["r²SCAN and HSE06 on the channel's crystal in our DFT code (4 atoms): 11 s on 16 vCPUs (Intel Xeon).", "melt, quench and vibrations of the glass with PET-MAD, 6 runs (105 atoms): 1,073 to 1,722 s each on 4 vCPUs (AMD EPYC, Intel Xeon).", "r²SCAN relaxation of the glass in our DFT code, 6 runs (105 atoms): 240 to 597 s each on 16 vCPUs (Intel Xeon).", "levels of the glass in our DFT code, once with HSE06 and twice with dielectric-dependent PBE0, 6 runs (105 atoms): 336 to 486 s each on 16 vCPUs (Intel Xeon).", "melt and quench of the insulator on the channel with PET-MAD, 10 runs (284 atoms): 805 to 1,243 s each on 16 vCPUs (AMD EPYC, Intel Xeon).", "r²SCAN relaxation of the stack in our DFT code, 10 runs (374 atoms): 379 to 1,194 s each on 16 vCPUs (Intel Xeon)."]}